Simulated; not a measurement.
{"material": "P4/mmm MnGa(001) on P4/nmm PbClF(001)", "family": "metals on semiconductors and insulators", "design": {"substrate": "PbClF", "film": "MnGa", "fit": 1}, "method": "One abrupt interface between two stoichiometric slabs in vacuum, at 0 K, with the film strained to the substrate. Indices are on the axes of each space group's standard setting. Each crystal was relaxed beforehand in r²SCAN+rVV10 in VASP. The learned potential PET-MAD ranked its faces and endings, and with D3 chose the arrangement, and but for magnetic metals and some other magnets set the film's thinning and inner displacements and each slab's far face, which DFT holds as they are. r²SCAN+rVV10 in our DFT code (PAW, 480 eV, dipole correction) relaxed up to 6 Å on each side of the interface, and the same atoms of each slab alone, for up to three pairs of endings. The values are those of the pair with the highest work of separation less the cost of its two cuts, which is the potential's less what the bare slabs gain in DFT. Band edges are those of the unstrained bulk crystals in HSE06, plus any spin–orbit shift, lined up by the atoms' potentials in each slab's middle, and followed to the interface along any field there. The spin–orbit shifts of PbClF are HSE06's own, on that build. They're how far the whole zone's edges move, against the mean potential, when the coupling is turned on.", "check_against_measurements": {"summary": "The barriers were compared with published measurements on 249 pairs, whatever face was measured and with a pair's two barriers related by its measured gap, and were 0.45 eV off for electrons and 0.53 for holes (root mean square), with the largest misses on wide gaps. Their differences between two substrates under one metal beat predicting none, though for electrons only narrowly without the gaps of over 5 eV, but those between two metals on one substrate didn't: they were 0.44 eV off against 0.38, though 70% of those measured at 0.2 eV or more had the right sign. The works were compared with those of 62 pairs, mostly from liquid drops on ceramics or glass and then raised by 28% (the median by which the solid metals' calculated surface energies exceed their liquids' measured surface tensions), and were 0.76 J/m² too high on average, most of all on nitrides, SiC and diamond, and their differences were worse than predicting none (1.04 against 0.54 J/m²). The dipole is unchecked. Where two metals' barriers were calculated to differ by 0.65 eV or more, the measured difference was typically a third of that, so a ranking of metals is the calculation's, and may not hold in real contacts. The 25 electron barriers that were calculated at 0.6 eV or less, with 1.5 eV or more for holes, were 0.5 eV too low on average. About a fifth of the library was added after this comparison: most of its magnets, ordered alloys and semimetals, every crystal of over 24 atoms, and those with Pr, Nd or a noble gas. Eleven electron barriers with those metals, seven of them Cr's, were then 0.77 eV off, or 0.43 without Cr on BN, which was 2.2 eV too low. Three more were stopped unfinished.", "properties": {"electron barrier": {"bar": "missed, with an error in a change of substrate of 0.63 eV, against a bar of 0.40 and 1.31 for predicting no change", "least_change_taken_as_resolved": "0.65 eV"}, "hole barrier": {"bar": "missed, with an error in a change of substrate of 0.80 eV, against a bar of 0.40 and 1.71 for predicting no change", "least_change_taken_as_resolved": "0.8 eV"}}, "failed": {"a barrier's change between two metals on one substrate": "an error of 0.44 eV, against a bar of 0.40 and 0.38 for predicting no change", "work of separation": "an error in a change of 1.04 J/m², against a bar of 0.45 and 0.54 for predicting no change"}}, "known_limit": "Against measurements of liquid metals on crystals with a gap, this method's works of separation did worse than predicting no change. They are those of ideal, clean faces, and can be many times the measured ones, above all on diamond, SiC and nitrides.", "warnings": ["r²SCAN often makes a magnetic metal's moments too large, as it may MnGa's.", "Nothing tests how far the two crystals would react in time, or whether this interface could be grown. Other faces, endings or oxygen contents can give very different values."], "caution": "Some of these results are doubtful; see the notes after them.", "substrate": {"formula": "PbClF", "space_group": "P4/nmm", "lattice_lengths_A": [4.088, 4.088, 7.194], "face": "(001)", "cells_in_the_ending": 1, "outer_planes_before_relaxing": "Cl, Pb at 1.0 Å, F₂ at 2.5 Å", "on_the_relaxed_bare_face": "each element's outermost atom lies at a depth of 0.0 Å for Cl, 1.1 Å for Pb and 2.6 Å for F", "hse06_gap_eV": 4.19, "r2scan_rvv10_gap_without_spin_orbit_coupling_eV": 3.88, "spin_orbit_coupling_included": true, "bare_ionisation_energy_eV": 8.15, "bare_electron_affinity_eV": 3.96}, "film": {"formula": "MnGa", "space_group": "P4/mmm", "lattice_lengths_A": [2.766, 2.766, 3.642], "face": "(001)", "cells_in_the_ending": 1, "outer_planes_before_relaxing": "Mn, Ga at 1.8 Å", "on_the_relaxed_bare_face": "each element's outermost atom lies at a depth of 0.0 Å for Mn and 1.7 Å for Ga", "note": "The lattice lengths are the unstrained crystal's, and the bare levels the strained film's.", "bare_work_function_eV": null}, "fit": "2 cells of MnGa(001) on 1 of PbClF(001), with [1-10] along [100], in 16.7 Å² and 34 atoms; the film is strained by +4.5% and +4.5% in the plane and −5.0% along its normal", "values": {"electron_barrier_eV": null, "hole_barrier_eV": null, "work_of_separation_J_per_m2": 0.63, "shortest_distance_across_A": 2.6, "interface_dipole_eV": null}, "standard_errors": {}, "definitions": {"electron_barrier_eV": "The substrate's conduction edge less the Fermi level.", "hole_barrier_eV": "The Fermi level less the substrate's valence edge.", "work_of_separation_J_per_m2": "The energy to part the interface into two relaxed slabs, with the film still strained.", "shortest_distance_across_A": "The shortest distance between an atom of the substrate and one of the film.", "interface_dipole_eV": "How far joining raises the film's levels against the substrate's, from where a common vacuum level puts them."}, "search": ["the learned potential PET-MAD, with D3's dispersion, relaxed 32 placings of 2 pairs of endings, and has a work of separation of 1.41 J/m² for this one", "PbClF ends, before relaxing and in one cell of its face, in Cl, Pb at 1.0 Å, F₂ at 2.5 Å", "MnGa ends, before relaxing and in one cell of its face, in Mn, Ga at 1.8 Å", "the potential has no spin, and was given V in place of Mn", "in the search, magnetic MnGa kept its bulk's structure throughout"], "other_endings": null, "bonding": "shortest distance across 2.60 Å (Mn–Cl, the film's atom first); contacts within 1.17 times their covalent radii and 0.7 Å of both atoms' shortest: Mn–Cl 12.0 per nm² at 2.60 Å", "magnetism": ["bulk MnGa is antiferromagnetic, with 3.4 µB on Mn, which came lowest from 6 collinear starts in VASP's r²SCAN before it was relaxed, by 32 meV for each magnetic atom; longer and non-collinear orders weren't tried, and the real crystal's may differ", "in our DFT code's spheres, which differ from VASP's, its magnetic atoms nearest the interface have 3.8 µB on Mn, against 3.9 µB on Mn at the bare face; inside the slab they have 3.5 µB on Mn", "MnGa's cells are counted as magnetic ones, and its slab's moments needn't cancel", "with spins started as in the bulk, the joined cell has 0.5 µB, and its parts 1.3"], "moments_of_the_structures_atoms_bohr_magnetons": null, "structure": {"cell_A": [[4.088, 0.0, 0.0], [0.0, 4.088, 0.0], [0.0, 0.0, 48.0]], "symbols": "Cl Pb F F Pb Cl Cl Pb F F Pb Cl Cl Pb F F Pb Cl Ga Mn Ga Mn Ga Mn Ga Mn Ga Mn Ga Mn Ga Mn Ga Mn", "substrate_atoms": 18, "positions_from_the_learned_potential_A": [[2.05, 0.0, 7.18], [4.08, 2.04, 8.27], [0.0, 0.01, 9.76], [2.05, 2.05, 9.76], [2.04, 0.0, 11.25], [0.0, 2.04, 12.31], [2.04, 0.0, 14.45], [0.0, 2.04, 15.5], [0.0, 0.0, 16.98], [2.04, 2.04, 16.98], [2.04, 0.0, 18.46], [0.0, 2.04, 19.51], [2.04, 0.0, 21.65], [4.07, 2.05, 22.68], [4.08, 0.01, 24.21], [2.04, 2.05, 24.21], [2.04, 0.0, 25.67], [4.08, 2.05, 26.78], [1.01, 1.03, 40.82], [1.01, 3.08, 39.09], [1.01, 1.03, 37.36], [1.01, 3.08, 35.63], [1.01, 1.03, 33.9], [1.01, 3.08, 32.17], [1.01, 1.03, 30.43], [1.01, 3.08, 28.7], [3.05, 3.08, 40.82], [3.05, 1.03, 39.09], [3.05, 3.08, 37.36], [3.05, 1.03, 35.63], [3.05, 3.08, 33.9], [3.05, 1.03, 32.17], [3.05, 3.08, 30.43], [3.05, 1.03, 28.7]], "relaxed_positions_A": [[2.05, 0.0, 7.18], [4.08, 2.04, 8.27], [0.0, 0.01, 9.76], [2.05, 2.05, 9.76], [2.04, 0.0, 11.25], [0.0, 2.04, 12.31], [2.04, 0.0, 14.45], [0.0, 2.04, 15.5], [0.0, 0.0, 16.98], [2.04, 2.04, 16.98], [2.04, 0.0, 18.46], [0.0, 2.04, 19.51], [2.04, 0.0, 21.65], [4.09, 2.04, 22.7], [4.09, 0.0, 24.18], [2.04, 2.05, 24.19], [2.04, 0.0, 25.64], [4.08, 2.05, 26.7], [1.01, 1.03, 40.93], [1.01, 3.07, 39.2], [1.01, 1.03, 37.47], [1.01, 3.07, 35.74], [1.01, 1.03, 34.01], [1.01, 3.08, 32.26], [1.01, 1.03, 30.5], [1.04, 3.1, 28.84], [3.06, 3.07, 40.93], [3.06, 1.03, 39.2], [3.06, 3.07, 37.47], [3.06, 1.03, 35.74], [3.06, 3.07, 34.01], [3.06, 1.03, 32.26], [3.06, 3.07, 30.5], [3.03, 1.01, 28.84]], "largest_force_eV_per_A": 0.078}, "notes_on_the_results": {"warnings": ["Real MnGa of this structure is a ferromagnet (arXiv:1309.0298), unlike this order.", "The comparison with measurements had no search of the whole zone, and took every spin–orbit shift from r²SCAN, so it doesn't test how the edges of PbClF are found here."], "why_null": "Values of bare_work_function_eV, electron_barrier_eV, hole_barrier_eV, interface_dipole_eV, other_endings and moments_of_the_structures_atoms_bohr_magnetons that aren't known to be sound are left out."}, "run_times": ["structure search with the learned potential PET-MAD and D3 (34 atoms): 136 s on 16 vCPUs (AMD EPYC).", "r²SCAN+rVV10 potentials and edges of a bulk crystal in our DFT code (6 atoms): 6 s on 16 vCPUs (AMD EPYC).", "HSE06 band edges of a bulk crystal in our DFT code (6 atoms): 7 s on 16 vCPUs (AMD EPYC).", "r²SCAN+rVV10 relaxation of a slab in our DFT code, 5 runs (16 to 34 atoms): 18 to 222 s each on 16 vCPUs (AMD EPYC, Intel Xeon).", "r²SCAN+rVV10 single point of a slab in our DFT code, 5 runs (16 to 34 atoms): 7 to 153 s each on 16 vCPUs (AMD EPYC).", "HSE06 band edges of PbClF, at listed points and over the zone, in our DFT code (6 atoms): 9 s on 16 vCPUs (AMD EPYC).", "HSE06 band edges of PbClF over the zone, without and with spin–orbit coupling, each started from r²SCAN, in our DFT code (6 atoms): 44 s on 16 vCPUs (Intel Xeon)."]}